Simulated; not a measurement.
{"property": "binding of a point defect to a dislocation", "host": "GaSb", "host_structure": "zinc-blende", "dislocation": "30° Shockley partial", "burgers_vector": "1/6⟨112⟩, 2.50 Å long", "line": "⟨110⟩", "glide_plane": "{111}", "core": "Sb core", "form": "glide set, with its core atoms paired along the line", "defect": "Ti in place of Ga", "series": ["Substitutes for Ga, and its vacancy, at the 30° Shockley partial (Sb core) in GaSb, by defect", "Ti in place of Ga at the dislocations of GaSb, by dislocation"], "definition": "The defect's energy in the perfect crystal less that at its best place found at the core, each over the same cell without it, so that a positive value means attraction. The defect is defined by the atoms added and removed, and may take any shape. The main value has the Fermi level at the middle of each method's own gap, and on each side the charge that HSE06 makes stable there, among those found. The cores' own bands keep their filling.", "cell": "A periodic cell of 576 atoms, 17.3 Å long along the line, has two straight dislocations of opposite sign, joined by a ribbon of intrinsic stacking fault. Each lies 21 Å from the nearest other, and the cell was strained to cancel its mean stress, except along the line. The two cores are chemically unlike, and can carry opposite charges, which shifts each one's electrostatic potential. One dislocation takes the defect.", "method": "Plane-wave PAW DFT in our DFT code, at 0 K, with no vibrations or spin–orbit coupling. Every run has a cutoff of 330 eV (the middle of its fade, and below the program's default for many elements), with our DFT code's larger frozen core for Sb, and Gaussian smearing of 0.01 eV. r²SCAN relaxed the structures, at its own lattice. The values in HSE06 and a dielectric-dependent r²SCAN hybrid (6.4% exact exchange, which is 1/ε∞ in r²SCAN) are single points on those. Each supercell's energy follows our DFT code's search for lower electronic states, magnetic ones included. The exceptions are these runs, which lacked the memory for it, and began from r²SCAN's moments, or had no spin where it had none: HSE06 in the perfect crystal, at the charge +1 and 0. Of those, each open shell was also run with its total moment 2 μB higher, and where possible lower, and takes the lowest energy. The reference is a perfect supercell of 576 atoms with the same length along the line. Forces are under 0.02 eV/Å, at the k-point (¼, ¼, ¼). Charged cells have Kumagai and Oba's correction, with r²SCAN's static permittivity (a mean of 16.8), and the two cells are aligned by the potential at the atoms farthest from the cores. A charge counts only where our own test finds its carriers bound to the defect, and not spread through the cell or along a core. A carrier that only a hybrid's own relaxation would trap is missed.", "search": "At the core the learned potential PET-MAD made 68 relaxations, from unlike sites and from random leaps. At each charge of the main search another learned potential relaxed 48 starts. DFT relaxed 14 structures: the lowest of those and some sites picked for their strain or bonding, and at other charges its own lowest and some with a bond opened. The perfect crystal was searched likewise, with 6 in DFT.", "known_errors": "This kind of calculation missed its small check against measurements. In Si, r²SCAN binds neutral O 44% and neutral B 90% more strongly than measured, and neutral Au 53% more weakly, though measurements average over sites. A weaker check of sites, mostly against images of nitride alloys, passed with 9 of 10: in eight cases in GaN, AlN and diamond (four from one experiment) r²SCAN puts the solute on the observed side of the core, as its size alone would, and in GaN it picks the dislocation that gathers more Al, but not the one that gathers more Mg. Binding energies in other hosts, and the charge levels, are unchecked. In 15 repeats, a cell with 1.8 times the atoms changed r²SCAN's binding by 0.025 eV (3%) on average, and by up to 0.08 eV (20%) for a charged dopant in GaAs. In 5, a longer line changed it by 0.016 eV (1%) on average. In 29 random cases, two searches from different seeds, one twice as wide and neither with exchanges of atoms, gave main values within 0.05 eV in 25. For a vacancy and an interstitial in SiC they differed by 0.6 and 0.7 eV (19 and 66%). In 6 cases the energy at some charge differed by over 0.1 eV, so the other charges and the levels are less sure. On 67 bindings in 14 semiconductors, r²SCAN in VASP differed by 0.024 eV (2%) on average, and at most by 0.18 eV (43%), for Cu in InP. That leaves out five in which VASP ended in another spin state, and those in which it gave no value. In 58 tests of r²SCAN, PBEsol and RPBE on small cells, these settings gave forces within 0.5% of those at 600 eV with the default cores.", "doubts": ["A charged defect's binding here includes the electrostatic potential of a charged line, which depends on the distance to the other core, and in a real crystal on its screening.", "Some of these results are doubtful; see the notes after them."], "charge": {"at_the_core": -1, "in_the_perfect_crystal": 0}, "binding_energy_eV": {"r²SCAN": 0.38, "HSE06": 0.47, "dielectric-dependent r²SCAN hybrid": 0.45}, "agreement": "All find attraction. They span 0.09 eV, or 21% of their mean size.", "by_charge": {"+1": {"r²SCAN at the core": "leaves holes in a band", "r²SCAN in the perfect crystal": "4 Sb at 2.69 Å, 0.0 μB"}, "0": {"r²SCAN at the core": "4 Sb at 2.73–2.76 Å, 1.0 μB", "r²SCAN in the perfect crystal": "4 Sb at 2.72 Å, 1.0 μB", "binding_eV": {"r²SCAN": 0.41, "HSE06": 0.4}}, "−1": {"r²SCAN at the core": "4 Sb at 2.75–2.76 Å, 2.0 μB", "r²SCAN in the perfect crystal": "4 Sb at 2.73 Å, 2.0 μB", "binding_eV": {"r²SCAN": 0.56, "HSE06": 0.58}}}, "charge_levels": {"about": "Transitions between the charges that count, in eV above the perfect crystal's valence edge, so with no shallow, hydrogen-like ones. HSE06 has only the charges that r²SCAN makes stable, or nearly so, in or near its gap, at the core or in the crystal. The core's are given only within the window in which the clean core stays neutral, as judged by the clean array's bands and by opening a bond to trap two carriers.", "r²SCAN": {"crystal's_gap": 0.42, "in_the_perfect_crystal": {"0/−1": 0.39}, "window": [0.09, 0.36], "at_the_core": {"0/−1": 0.23}, "binding_eV_with_the_Fermi_level_at_the_window's_ends": [0.41, 0.53]}, "HSE06": {"crystal's_gap": 0.78, "in_the_perfect_crystal": {"0/−1": 0.5}, "window": [0.1, 0.65], "at_the_core": {"0/−1": 0.32}, "binding_eV_with_the_Fermi_level_at_the_window's_ends": [0.4, 0.58]}}, "by_place": {"about": "r²SCAN's binding at each unlike place that it relaxed, with the charge 0 there and in the perfect crystal.", "columns": ["x from the core's middle (Å)", "y", "the clean site's volume (% over the crystal's)", "nearest atoms", "binding (eV)"], "rows": [[-2.3, 0.0, 7.0, "4 Sb at 2.73–2.76 Å", 0.41], [2.0, 0.0, 7.4, "4 Sb at 2.73–2.76 Å", 0.38], [0.5, 3.3, 5.6, "4 Sb at 2.70–2.79 Å", 0.31], [0.4, 3.3, 4.0, "4 Sb at 2.70–2.79 Å", 0.3], [2.4, 0.1, -0.8, "4 Sb at 2.70–2.75 Å", 0.13], [-8.9, -10.7, 0.1, "4 Sb at 2.72 Å", 0.01, "between the dislocations"], [1.1, -7.4, -2.6, "4 Sb at 2.68–2.71 Å", -0.02]]}, "structures_in_r²SCAN": {"about": "Of the main states. Atoms are given in Å from the guest, with z along the line, and at the core y normal to {111}. The crystal's nearest neighbours are 2.66 Å apart. A Löwdin charge depends on its basis, and suits only a comparison of the two places.", "clean_core": {"period_ang": 8.67, "in_8.67_ang_of_line": {"rings_of_3_4_5_or_7_atoms": {"5": 3}, "atoms_without_their_four_usual_neighbours": {"Sb bonded to 3 Ga and 1 Sb": 2}}, "shortest_and_longest_bonds_ang": {"Ga–Sb": [2.61, 2.76], "Sb–Sb": [2.93, 2.93]}, "least_and_greatest_bond_angle_deg": [92, 123]}, "at_the_core": {"ang_from_the_core's_middle": 2.0, "side": "level with its middle", "clean_site's_Voronoi_volume_percent_over_the_crystal's": 7.4, "clean_site's_neighbours": {"Sb": 4}, "electron's_potential_energy_at_the_clean_site_over_the_far_atoms'_eV": -0.22, "nearest_atoms": "4 Sb at 2.75–2.76 Å", "ang_off_its_site": 0.1, "host_atoms_that_moved_over_0.3_bonds": 0, "Lowdin_charge_e": 0.72, "moment_added_to_the_cell_muB": 2.0, "guest's_Hirshfeld_moment_muB": 1.59, "charge_correction_eV": 0.04, "atoms": ["Ti 0.00 0.00 0.00", "Sb -2.23 -1.09 1.17", "Sb 1.37 -0.87 -2.22", "Sb -0.20 2.66 -0.68", "Sb 1.48 -1.00 2.10", "Ga -1.49 3.43 1.47", "Ga 0.25 -0.06 4.22", "Ga 2.33 3.53 -0.47", "Ga -2.19 -3.66 0.48", "Ga 1.54 -3.52 -2.08", "Ga 3.91 -0.04 2.01", "Ga 0.31 0.00 -4.48", "Ga 3.85 0.00 -2.34", "Sb -0.14 2.56 3.74", "Ga 1.57 -3.62 2.31", "Ga -4.57 0.00 0.85", "Sb -2.15 -1.13 4.08"]}, "in_the_perfect_crystal": {"nearest_atoms": "4 Sb at 2.72 Å", "ang_off_its_site": 0.0, "host_atoms_that_moved_over_0.3_bonds": 0, "Lowdin_charge_e": 0.83, "moment_added_to_the_cell_muB": 1.0, "guest's_Hirshfeld_moment_muB": 0.98, "relaxation_volume_from_the_cell's_pressure_ang3": 7.5, "atoms": ["Ti 0.00 0.00 0.00", "Sb -0.02 2.72 0.00", "Sb 1.29 -0.92 -2.21", "Sb 1.29 -0.92 2.21", "Sb -2.57 -0.89 0.00", "Ga 0.00 0.00 4.35", "Ga 2.51 3.55 0.00", "Ga 0.00 0.00 -4.35", "Ga -2.51 -3.55 0.00", "Ga -1.27 3.57 2.18", "Ga 3.79 -0.01 -2.19", "Ga -3.79 0.00 2.18", "Ga 3.79 -0.01 2.19", "Ga -1.27 3.57 -2.18", "Ga 1.27 -3.57 2.19", "Ga 1.27 -3.57 -2.19", "Ga -3.79 0.00 -2.18"]}}, "notes_on_the_results": {"doubts": ["Our DFT code warned of gap_may_close in HSE06 and the dielectric-dependent r²SCAN hybrid."]}, "run_times": ["r²SCAN relaxation of the host alone in the dipole's cell, with a search for lower electronic states, in our DFT code (576 atoms): 65 s on one H100.", "a search of a defect's sites and shapes, with the learned potential PET-MAD, 2 runs (576 atoms): 167 to 212 s each on 16 vCPUs (AMD EPYC, Intel Xeon).", "r²SCAN relaxation of the defect in the dipole's cell, with a search for lower electronic states, in our DFT code, 14 runs (576 atoms): 153 to 416 s each on one H100.", "relaxations with a learned potential, and not DFT, 6 runs (576 atoms): 4 to 9 s each on one shared H100.", "HSE06 single point of the defect in the dipole's cell, with a search for lower electronic states, in our DFT code, 3 runs (576 atoms): 263 to 514 s each on one H100.", "HSE06 single point of the host alone in the dipole's cell, with a search for lower electronic states, in our DFT code (576 atoms): 136 s on one H100.", "r²SCAN relaxation of carriers that the clean core traps, in the dipole's cell, with a search for lower electronic states, in our DFT code, 2 runs (576 atoms): 65 to 72 s each on one H100.", "HSE06 single point of carriers that the clean core traps, in the dipole's cell, with a search for lower electronic states, in our DFT code (576 atoms): 144 s on one H100.", "dielectric-dependent r²SCAN hybrid single point of the defect in the dipole's cell, with a search for lower electronic states, in our DFT code (576 atoms): 394 s on one H100.", "dielectric-dependent r²SCAN hybrid single point of the host alone in the dipole's cell, with a search for lower electronic states, in our DFT code (576 atoms): 178 s on one H100.", "r²SCAN relaxation of the host alone in the perfect supercell, with a search for lower electronic states, in our DFT code (576 atoms): 57 s on one H100.", "r²SCAN relaxation of the defect in the perfect supercell, with a search for lower electronic states, in our DFT code, 6 runs (576 atoms): 127 to 769 s each on one H100.", "HSE06 single point of the defect in the perfect supercell, with a search for lower electronic states, in our DFT code, which lacked memory, which ended unfinished, 2 runs: 2,020 to 3,289 s each on 32 vCPUs (AMD EPYC).", "HSE06 single point of the defect in the perfect supercell, with no search for lower electronic states, in our DFT code, 2 runs (576 atoms): 38 to 203 s each on one H100.", "HSE06 single point of the defect in the perfect supercell, at another total spin and with no search for lower electronic states, in our DFT code, 2 runs (576 atoms): 79 to 176 s each on one H100.", "HSE06 single point of the host alone in the perfect supercell, with a search for lower electronic states, in our DFT code (576 atoms): 136 s on one H100.", "HSE06 single point of the defect in the perfect supercell, with a search for lower electronic states, in our DFT code (576 atoms): 196 s on one H100.", "dielectric-dependent r²SCAN hybrid single point of the defect in the perfect supercell, with a search for lower electronic states, in our DFT code (576 atoms): 571 s on one H100.", "dielectric-dependent r²SCAN hybrid single point of the host alone in the perfect supercell, with a search for lower electronic states, in our DFT code (576 atoms): 161 s on one H100.", "HSE06 single point of the defect in the dipole's cell, with a search for lower electronic states, in our DFT code, which lacked memory, which ended unfinished: 3,607 s on 32 vCPUs (AMD EPYC).", "HSE06 single point of the defect in the dipole's cell, with no search for lower electronic states, in our DFT code (576 atoms): 273 s on one H100.", "HSE06 single point of the defect in the dipole's cell, at another total spin and with no search for lower electronic states, in our DFT code (576 atoms): 109 s on one H100."]}